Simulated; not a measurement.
{"formula": "MnCo3Ga2", "space_group": "P-3m1", "property": "surface energy and work function", "of": {"face": "(1 0 -1 0)", "termination": "MnCo2Ga, with Co2Ga2 at 1.16 Å beneath it as cut"}, "method": {"name": "r²SCAN on a slab", "program": "dft", "known_error": "In our r²SCAN tests on four faces of Fe and Ni, work functions were 0.25 to 1.0 eV too low, and Fe's mean surface energy matched measurement; other magnets' are untested."}, "notes": ["The slab was started in the crystal's magnetic order, and no other was tried at the face.", "The surface stress is rough: in our test on one face of a metal, it went from 0.8 to 1.9 N/m with the mesh and the thickness.", "The moments are sizes, for each element's outermost atoms, however deep those lie. Each is within a sphere whose radius is about 0.4 of its atom's shortest bond, so a change in that bond at the face changes the value by that alone.", "The cut breaks 25.1 Co–Ga (2.43 to 2.51 Å), 20.1 Co–Co (2.81 to 2.88 Å), 15.0 Mn–Co (2.47 to 2.49 Å) and 15.0 Mn–Ga (2.81 to 2.84 Å) bonds per nm², for the two new faces together.", "The slab is bare and stoichiometric. A learned potential (PET-OMat) chose its cut and starting positions, from which r²SCAN relaxed it. A reconstruction may have been missed, and no other thickness was tried.", "The remaining notes are on the crystal's structure and ground state.", "r²SCAN can give a metal moments that are too large, or that the real one lacks, and can choose the wrong order."], "caution": "Some of these results are doubtful; see the notes after them.", "structure": {"cell": {"a": 4.032, "c": 9.896}, "sites": [["Mn", "2d", "1/3", "2/3", 0.1651], ["Co", "2c", 0, 0, 0.2544], ["Co", "2d", "1/3", "2/3", 0.4201], ["Co", "2d", "1/3", "2/3", 0.9176], ["Ga", "1a", 0, 0, 0], ["Ga", "1b", 0, 0, 0.5], ["Ga", "2d", "1/3", "2/3", 0.6754]], "relaxed_in": "r²SCAN", "starting_structure": "a guess, made by putting other elements into another crystal's structure, and relaxing or resizing it with learned potentials", "slab": {"atoms": 72, "thickness_A": 10.5, "surface_cell": {"a": 4.03, "b": 19.79, "gamma": 90.0}}}, "values": {"surface_energy_J_per_m2": 2.18, "work_function_eV": 4.47, "tensile_surface_stress_averaged_over_directions_N_per_m": 1.1, "outer_atoms_move_out_from_slab_middle_A": {"Mn": 0.08, "Co": -0.14, "Ga": 0.04}, "moment_within_spheres_of_topmost_atoms_μB": {"Mn": 3.82, "Co": 1.63}, "their_moment_within_spheres_in_the_crystal_μB": {"Mn": 3.15, "Co": {"least": 0.67, "greatest": 1.03}}}, "ground_state": {"method": "r²SCAN", "program": "dft", "energy_above_hull_meV_per_atom": 0, "magnetic_order": "antiferromagnetic"}, "notes_on_the_results": {"notes": ["Those differ slightly, which adds to the error of any difference between the runs, and can by itself fail a check."]}, "run_times": {"this_property": ["The learned potential PET-OMat, first guess at the structure, which DFT may not use (24 atoms): 12 s on 4 vCPUs (AMD EPYC).", "The learned potential PET-OMat, screening and relaxations of candidate slabs, 3 runs (at most 96 atoms): from 34 s (1 face) to 1.9 min (6 faces) on 16 vCPUs, summing to 4.2 min.", "r²SCAN relaxation in a fixed cell, 4 runs (spin-polarised, cell with vacuum): from 33 s (24 atoms, 81 k-points, 5 steps) to 20 min (96 atoms, 18 k-points, 7 steps) on 16 vCPUs (AMD EPYC), summing to 33 min.", "r²SCAN single point, 9 runs (spin-polarised): from 1.9 min (24 atoms, 196 k-points, cell with vacuum) to 23 min (96 atoms, 42 k-points, cell with vacuum) on 16 vCPUs, summing to 52 min.", "r²SCAN relaxation in a fixed cell (48 atoms, 54 k-points, spin-polarised, cell with vacuum, 6 steps): 77 min on 16 vCPUs (AMD EPYC).", "Together these used 44 vCPU-hours.", "These runs were for 5 cuts of its faces together."]}}